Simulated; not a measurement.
{"formula": "LaVO4", "space_group": "I4_1/a", "property": "dielectric response", "method": {"name": "r²SCAN perturbation theory, at 0 K", "program": "dft", "known_error": "In our tests against measurements, in r²SCAN, electronic permittivities under 5, in transition metals' compounds, were typically 10% off (4 crystals), and static ones under 20 were 4% off (85, mostly measured at room temperature)."}, "notes": ["The indices and the reflectance, at normal incidence, hold well below the gap and above the vibrations, and the polarisability is by Clausius and Mossotti's relation. A single permittivity is a mean over directions, and the single index and the reflectance follow from the mean electronic permittivity. The principal indices are listed lowest first, and the birefringence is their spread.", "Tensors have x along a and y in the plane of a and b, and a Born tensor is that of the atom at its site's listed position, with a row for each direction of the field.", "The listed frequencies are harmonic, at Γ and transverse, with each degenerate set given once. Stability away from Γ wasn't calculated.", "The remaining notes are on the crystal's structure and ground state.", "In our tests on thirteen oxides of pentavalent V, the gap in r²SCAN was from 13% narrower than the measured one to 30% wider, and more often wider."], "caution": "The crystal's structure or ground state is in some doubt; see the notes after the results.", "values": {"static_permittivity": 17.7, "electronic_permittivity": 4.49, "ionic_permittivity": 13.2, "refractive_index": 2.12, "principal_refractive_indices": [2.077, 2.14, 2.14], "birefringence": 0.064, "reflectance_below_the_gap": 0.129, "electronic_polarisability_Å3_per_formula_unit": 10.4, "static_permittivity_tensor": [[19.6, 0, 0], [0, 19.6, 0], [0, 0, 13.9]], "electronic_permittivity_tensor": [[4.58, 0, 0], [0, 4.58, 0], [0, 0, 4.31]], "born_charges_e": [{"site": "La", "mean": 4.81, "tensor": [[4.84, -0.14, 0], [0.14, 4.84, 0], [0, 0, 4.74]]}, {"site": "V", "mean": 4.24, "tensor": [[4.42, 0.18, 0], [-0.18, 4.42, 0], [0, 0, 3.88]]}, {"site": "O", "mean": -2.26, "tensor": [[-1.78, 0.98, -0.3], [1.01, -2.85, 1.12], [-0.25, 1.1, -2.16]]}], "infrared_active_frequencies_cm-1": [126, 165, 197, 294, 356, 429, 744, 754], "permittivity_that_each_adds": [5.26, 2.34, 3.24, 0.25, 0.2, 0.09, 0.53, 1.29], "other_optical_frequencies_cm-1": [106, 136, 159, 170, 203, 266, 279, 338, 348, 386, 404, 451, 744, 807, 839, 851], "highest_polar_longitudinal_frequency_cm-1": 913}, "measured": ["Measured on LaVO4 (monazite, P21/c): highest zone-centre phonon 881 cm⁻¹ (infrared)."], "structure": {"origin_choice": 2, "cell": {"a": 5.199, "c": 11.951}, "sites": [["La", "4a", 0, 0.25, 0.125], ["V", "4b", 0, 0.25, 0.625], ["O", "16f", 0.1269, 0.0022, 0.7025]], "relaxed_in": "r²SCAN", "starting_structure": "a guess, made by putting other elements into a known structure and scaling its cell"}, "ground_state": {"method": "r²SCAN", "program": "dft", "energy_above_hull_meV_per_atom": 18, "magnetic_order": "none"}, "notes_on_the_results": {"notes": ["Of the 13.2 that the ions add to the mean permittivity, 5.26 comes from the vibration at 126 cm⁻¹ (kinetic energy 73% O and 23% La), 3.24 from that at 197 cm⁻¹ (61% O, 22% La and 17% V) and 2.34 from that at 165 cm⁻¹ (44% La, 30% V and 26% O). The polar vibrations' mean frequency, weighted by what each adds and taken over inverse squares, is 161 cm⁻¹.", "The lowest optical vibration's kinetic energy is 86% La, and the highest one's 100% O.", "The structure's symmetry forbids piezoelectricity.", "The remaining notes are on the crystal's structure and ground state.", "The crystal's relaxation began in space group C2/c with 12 atoms in the primitive cell, and ended within 0.03 Å of the higher symmetry of space group I4_1/a.", "The crystal lies 18 meV per atom above another structure of this formula, one from the Materials Project in space group I4_1/amd.", "Another structure of this formula, a measured one (COD 2300278) in space group P2_1/c, lies 8 meV per atom below the crystal."]}, "run_times": {"this_property": ["r²SCAN DFPT Γ-point phonons, permittivity and Born charges with their ground state (12 atoms, 75 k-points, further k-points of its own for the field's response): 15 s on 16 vCPUs (AMD EPYC)."]}}